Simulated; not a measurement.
{"step": "O–H → H on another O, sought towards the channel's middle, in a cell of charge +1", "site": "one of the stack's own O atoms", "place": "0.5 Å into the amorphous InGaZnO₄ from interface 1, amorphous InGaZnO₄ under amorphous SiO₂", "stack": "amorphous SiO₂ on amorphous InGaZnO₄ (model 2)", "series": ["a proton's hop in amorphous SiO₂, towards the channel's middle, in a stack of amorphous SiO₂ on amorphous InGaZnO₄ (model 2), by its depth at interface 1, amorphous InGaZnO₄ under amorphous SiO₂"], "model": "The clean cell has 245 atoms and is 11.0 × 11.0 Å in the plane. It repeats 14 Å of amorphous InGaZnO₄ and 13 Å of amorphous SiO₂, with no vacuum. The periodic stack has 14 Å of amorphous InGaZnO₄ and 13 Å of amorphous SiO₂, with two abrupt interfaces and no hydrogen. Both glasses were melted and quenched together, with walls to keep their cations from mixing, on the learned potential NEP89, and then annealed on the learned potential PET-MAD, while a restraint kept the layers from polarising along the normal. This one was chosen from 8 that r²SCAN relaxed, by their energies, gaps, built-in fields and odd coordinations. r²SCAN aged it by keeping whichever of 280 local disturbances lowered it, and relaxed its atoms and its period at a fixed area. It is one model of many possible local structures.", "method": "Plane-wave PAW DFT in our DFT code, with waves that fade out about a cutoff of 510 eV and end at 561, the one k-point (¼, ¼, ¼) and 0.01 eV of Gaussian smearing. A model of springs sketched routes for this step, with its possible partners and the sides from which they meet. A learned potential followed those, and proposed 2 routes. The meta-GGA r²SCAN took a single point at each one's top, and relaxed the ends of each, with all atoms free in a fixed lattice. It ran a climbing-image nudged elastic band of five inner images on 2 of them, and the one with about the lowest top is given, with a preference for the named bonds and for low ends. That path dipped under an end, so it was run again from the dip. The screened hybrid HSE06 then relaxed that route's ends and band again. The values in the double range-separated hybrid HISS are single points on HSE06's structures. A charge's periodic images are removed by this study's own solution of Komsa and Pasquarello's model for layered dielectrics. A band edge is the bulk's in the same functional, lined up by the potential in its layer. Every functional's start, top and end were solved with a search for lower electronic states. This is one step at one site of one model, and another mechanism can be lower. The energies have no vibrations, tunnelling or temperature.", "known_errors": "Against 10 measured activation energies of H₂'s reaction with dangling bonds and of the H's loss, with zero-point terms, HSE06 was 0.35 eV off on average (16% of their size). That missed our marks, but beat predicting no change between like cases. The others' mean misses were: HISS 0.36 eV (17%), r²SCAN 0.39 eV (18%). At the Si and Ge of a channel, its barriers counted from H₂ in the gas were on average 0.33 eV too low (21%), and its energies to free an H atom 0.48 eV too high (18%). Some of the measured barriers count from H₂ dissolved in the oxide, which could move that first error by 0.1 eV (6%) either way. Those are all in Si, SiGe, SiC or SiO₂, and no other material's, passivant's or step's energy was checked. In 162 cases drawn at random, a wider search from another seed found a top over 0.1 eV lower in r²SCAN for 11, by up to 1.05 eV (65% of its barrier). In 124 cases, VASP's r²SCAN barrier on the same structures differed by 0.01 eV on average (0.9%).", "notes": ["In HSE06 the program warned that an end may lie above its minimum, which would make the barrier from it too low.", "In HSE06 and r²SCAN an atom over 5 Å away moves by over 0.4 Å between the ends, so the energies may include a change in the stack itself.", "In HSE06 the path dips at least 0.06 eV under its start on that side of the top, so the barrier from that dip is higher.", "The two paths differ in whether Ga12–O86, In29–O98, In34–O192 and In36–O87 change, so some of the functionals' spread may come from that."], "conventions": "The reaction energy is the end's less the start's. Each is this route's own local minimum, with the reactants or the products side by side, and their lowest form can lie well under it. Atoms keep their numbers in the clean stack, but for added ones and the site's own H, which follow those, and z runs across the layers. Each near atom is given in one periodic image, so a bond may cross the cell's edge. An IAO charge is an atom's charge in our DFT code's intrinsic atomic orbitals. This thin cell's gap is wider than the bulk's, so it can hold a carrier on atoms that it would leave in a thick layer.", "bonds_in_HSE06": {"broken": ["Ga12–O86", "In24–O77", "In36–O192", "Zn59–O86", "O186–H246"], "formed": ["In24–O212", "In29–O98", "In33–O186", "In34–O192", "In36–O87", "In40–O78", "Zn59–O77", "O86–H246"]}, "barrier_eV": {"HSE06": 0.52, "HISS": 0.61, "r²SCAN": 0.38}, "reverse_barrier_eV": {"HSE06": 0.45, "HISS": 0.55, "r²SCAN": 0.38}, "reaction_energy_eV": {"HSE06": 0.06, "HISS": 0.07, "r²SCAN": 0.0}, "agreement_of_the_functionals": {"spread_of_the_barrier": "0.23 eV, or 44% of HSE06's barrier", "all_give_the_reaction_energy_one_sign": false}, "paths": {"HSE06": {"distance_along_it_angstrom": [0.0, 1.07, 2.74, 4.49, 6.1, 8.18, 9.75], "uncorrected_energy_eV": [0.0, 0.04, -0.06, 0.06, 0.08, 0.54, 0.09], "lengths_angstrom": {"Ga12–O86": [1.99, 1.94, 1.98, 2.0, 1.96, 2.09, 2.33], "In24–O77": [2.23, 2.23, 2.42, 2.79, 3.28, 3.39, 3.37], "In24–O212": [3.3, 3.29, 3.26, 2.52, 2.43, 2.48, 2.48], "In29–O98": [2.97, 2.92, 3.08, 2.55, 2.4, 2.44, 2.44], "In33–O186": [3.16, 3.17, 3.23, 3.15, 2.95, 2.58, 2.36], "In34–O192": [2.76, 2.84, 3.01, 2.69, 2.39, 2.32, 2.32], "In36–O87": [2.76, 2.79, 2.92, 2.67, 2.47, 2.45, 2.43], "In36–O192": [2.3, 2.27, 2.21, 2.33, 2.65, 2.9, 3.01], "In40–O78": [2.8, 2.82, 2.82, 2.7, 2.62, 2.5, 2.44], "Zn59–O77": [3.09, 3.5, 3.03, 2.5, 2.09, 2.05, 2.02], "Zn59–O86": [2.14, 3.08, 2.13, 2.2, 2.91, 3.35, 3.16], "O86–H246": [4.02, 3.67, 4.06, 3.69, 2.89, 1.26, 0.97], "O186–H246": [0.99, 0.99, 0.97, 0.97, 0.97, 1.2, 2.48]}}, "r²SCAN": {"distance_along_it_angstrom": [0.0, 1.03, 2.32, 3.45, 4.73, 6.09, 7.48], "uncorrected_energy_eV": [0.0, 0.07, 0.14, 0.06, 0.19, 0.41, 0.03], "lengths_angstrom": {"In24–O77": [2.24, 2.27, 2.71, 3.24, 3.31, 3.37, 3.35], "In24–O212": [3.27, 3.18, 2.55, 2.4, 2.45, 2.46, 2.47], "In33–O186": [3.1, 3.1, 3.03, 2.98, 2.77, 2.51, 2.31], "In36–O192": [2.49, 2.48, 2.48, 2.57, 2.75, 2.89, 2.99], "In40–O78": [2.74, 2.75, 2.67, 2.6, 2.54, 2.47, 2.43], "Zn59–O77": [3.07, 3.43, 3.0, 2.09, 2.08, 2.05, 2.03], "Zn59–O86": [2.15, 3.06, 3.3, 2.93, 3.03, 3.31, 3.12], "O86–H246": [3.96, 3.63, 3.13, 3.02, 2.26, 1.28, 0.97], "O186–H246": [0.99, 0.99, 0.98, 0.98, 0.97, 1.2, 2.37]}}}, "hydrogen's_vibrations_in_r²SCAN": {"moving_atoms_with_all_others_held": ["H246"], "harmonic_modes_per_cm": {"start": [690, 1260, 3028], "top": ["786i", 1309, 1516], "end": [667, 1021, 3456]}, "zero_point_energy_to_add_eV": {"barrier": {"H": -0.133, "D": -0.094}, "reverse_barrier": {"H": -0.144, "D": -0.102}, "reaction_energy": {"H": 0.01, "D": 0.007}}}, "rates": {"about": "Estimates as (kT/h) exp(−barrier/kT), with any zero-point term above, and with no entropy or tunnelling. They are for atoms that already lie as at that end, so the supply of a reactant isn't in them. A barrier under 0.15 eV has none, nor has a path with no top between its ends, or an end that is held or that lies over a dip. The isotope ratio is from the harmonic partition functions of the modes above. An error of 0.1 eV is a factor of 18 at 125 °C, and of 6 at 400 °C.", "forward at 125 °C": {"log10_per_second": {"HSE06": 8.0, "HISS": 6.9, "r²SCAN": 9.8}, "spread_in_decades": 2.9, "rate_over_that_with_D_for_every_moving_H": 3.4}, "forward at 400 °C": {"log10_per_second": {"HSE06": 10.2, "HISS": 9.6, "r²SCAN": 11.3}, "spread_in_decades": 1.7, "rate_over_that_with_D_for_every_moving_H": 2.2}, "reverse at 125 °C": {"log10_per_second": {"HSE06": 9.0, "HISS": 7.8, "r²SCAN": 9.9}, "spread_in_decades": 2.1, "rate_over_that_with_D_for_every_moving_H": 3.8}, "reverse at 400 °C": {"log10_per_second": {"HSE06": 10.9, "HISS": 10.1, "r²SCAN": 11.4}, "spread_in_decades": 1.3, "rate_over_that_with_D_for_every_moving_H": 2.4}}, "electrons_in_HSE06": {"gap of amorphous InGaZnO₄, eV": 2.62, "start": {"iao_charges": {"H246": 0.39, "O86": -0.96, "O186": -0.91}}, "top": {"iao_charges": {"H246": 0.34, "O86": -0.88, "O186": -0.92}}, "end": {"iao_charges": {"H246": 0.36, "O86": -0.82, "O186": -1.03}}}, "ends_in_HSE06": {"start": [{"atom": "H246", "bonds_angstrom": {"O186": 0.987}}, {"atom": "O86", "bonds_angstrom": {"Ga5": 1.93, "Ga12": 1.991, "Zn59": 2.142, "Zn56": 2.154}, "bond_angles_degrees": [95.0, 102.4, 103.2, 106.1, 119.3, 125.2]}, {"atom": "O186", "bonds_angstrom": {"H246": 0.987, "Si157": 1.702, "Zn44": 2.11}, "bond_angles_degrees": [112.2, 121.9, 124.7]}], "end": [{"atom": "H246", "bonds_angstrom": {"O86": 0.973}}, {"atom": "O86", "bonds_angstrom": {"H246": 0.973, "Ga5": 1.957, "Zn56": 2.078}, "bond_angles_degrees": [100.0, 108.1, 130.7]}, {"atom": "O186", "bonds_angstrom": {"Si157": 1.64, "Zn44": 1.97, "In33": 2.355}, "bond_angles_degrees": [90.4, 114.1, 154.3]}]}, "near_atoms_in_HSE06_angstrom": {"start": {"H246": [-0.23, 1.03, 1.75], "O186": [-0.33, 0.05, 1.78], "O86": [0.85, 0.05, -1.99], "Zn44": [-1.69, -0.98, 0.54], "Zn56": [2.04, 0.25, -0.21], "Si157": [0.91, -0.69, 2.68], "O233": [1.93, -1.14, 1.51], "O106": [-2.56, 0.41, -0.42], "Ga12": [0.06, 1.84, -2.33], "Ga5": [-0.01, -1.64, -2.37], "In33": [-2.19, 2.24, 0.46], "O234": [-1.21, -2.19, -1.03], "O122": [-0.81, 2.85, -1.0], "O76": [2.09, 1.9, 0.71], "O77": [1.68, 2.71, -1.91], "O177": [0.12, -1.84, 3.48], "O127": [-1.46, 0.96, -3.1], "O79": [-0.49, 2.74, 1.67], "O75": [1.34, -2.83, -2.02], "Ga19": [-2.97, 0.31, -2.26], "O131": [3.45, -0.57, -1.3], "O204": [1.53, 0.33, 3.78], "In24": [1.01, 3.56, 0.04], "In29": [-0.96, -3.97, 0.23], "In36": [3.65, -2.5, 1.67], "Zn59": [2.31, 0.18, -3.56], "O78": [-3.49, 3.56, -0.39], "Si174": [-0.48, 3.31, 3.21], "In40": [-1.51, 4.69, -2.02], "O210": [-0.06, 2.24, 4.31], "O212": [2.86, 5.19, -2.14], "O87": [2.28, -4.48, 3.01], "O98": [-3.15, -4.89, 2.0], "In34": [-4.24, 5.34, 0.5], "O192": [4.51, -4.63, 1.71]}, "top, those over 0.1 Å from the start": {"H246": [0.0, 0.0, 0.0], "O186": [-0.38, 0.15, 1.13], "O86": [0.34, -0.12, -1.21], "Zn44": [-1.91, -1.04, 0.48], "Zn56": [2.16, 0.46, -0.48], "Si157": [0.65, -0.39, 2.37], "O233": [1.88, -0.95, 1.5], "O106": [-2.67, 0.42, -0.46], "Ga12": [0.05, 1.67, -2.25], "Ga5": [-0.1, -1.77, -2.17], "In33": [-1.97, 2.1, 0.55], "O234": [-1.41, -2.38, -0.99], "O122": [-0.62, 2.8, -0.97], "O76": [2.17, 2.06, 0.49], "O77": [1.91, 1.72, -2.37], "O177": [-0.32, -1.38, 3.21], "O127": [-1.37, 0.83, -3.13], "O79": [-0.46, 3.08, 1.71], "O75": [1.31, -2.93, -1.92], "O131": [3.47, -0.69, -1.28], "O204": [1.16, 0.65, 3.52], "In24": [1.01, 3.73, 0.21], "In29": [-1.25, -4.06, 0.48], "In36": [3.42, -2.35, 1.7], "Zn59": [2.47, 0.31, -3.76], "O78": [-3.33, 3.48, -0.33], "Si174": [-0.45, 3.69, 3.22], "In40": [-1.66, 4.58, -1.82], "O210": [0.3, 2.87, 4.37], "O212": [2.37, 4.63, -1.66], "O87": [2.53, -4.32, 2.85], "O98": [-2.98, -4.88, 1.98], "In34": [-4.3, 5.29, 0.57], "O192": [4.82, -4.9, 1.66]}, "end, those over 0.1 Å from the start": {"H246": [-0.46, -0.04, -0.98], "O186": [-0.55, 0.29, 1.48], "O86": [0.37, -0.24, -1.44], "Zn44": [-1.73, -1.04, 0.62], "Zn56": [1.94, 0.26, -0.17], "Si157": [0.55, -0.35, 2.5], "O233": [1.73, -0.94, 1.52], "O106": [-2.37, 0.36, -0.55], "Ga5": [-0.1, -1.95, -2.27], "In33": [-1.87, 2.04, 0.6], "O234": [-1.36, -2.41, -0.97], "O122": [-0.58, 2.8, -1.0], "O76": [2.18, 2.02, 0.45], "O77": [1.89, 1.78, -2.44], "O177": [-0.29, -1.44, 3.34], "O127": [-1.33, 0.89, -3.19], "O79": [-0.42, 3.14, 1.7], "O75": [1.34, -3.01, -1.97], "Ga19": [-2.89, 0.3, -2.33], "O131": [3.35, -0.69, -1.19], "O204": [1.24, 0.59, 3.64], "In24": [1.04, 3.7, 0.19], "In29": [-1.23, -4.09, 0.5], "In36": [3.33, -2.33, 1.73], "Zn59": [2.45, 0.33, -3.75], "O78": [-3.27, 3.45, -0.31], "Si174": [-0.44, 3.66, 3.24], "In40": [-1.68, 4.58, -1.78], "O210": [0.21, 2.78, 4.39], "O212": [2.41, 4.62, -1.67], "O87": [2.53, -4.33, 2.86], "O98": [-2.99, -4.89, 1.99], "In34": [-4.28, 5.26, 0.58], "O192": [4.83, -4.93, 1.66]}}, "other_routes_in_r²SCAN": ["Its top lies 0.45 eV over the given one's."], "in_a_second_code_eV": {"about": "r²SCAN single points on the same structures, over the start and uncorrected.", "VASP 6.6.1": {"top": 0.4, "end": 0.04}, "our DFT code": {"top": 0.41, "end": 0.03}}, "run_times": ["r²SCAN relaxation in our DFT code (245 atoms): 64 s on 16 vCPUs (AMD EPYC).", "r²SCAN single point with a search for lower states in our DFT code, 4 runs (245 to 246 atoms): 119 to 194 s each on 16 vCPUs (AMD EPYC).", "searches for saddles and their ends with a learned potential, and not DFT (246 atoms): 18 s on one shared H100.", "r²SCAN single point in our DFT code, 2 runs (246 atoms): 65 to 95 s each on 16 vCPUs (AMD EPYC, Intel Xeon).", "r²SCAN relaxation of a reaction's end in our DFT code, 6 runs (246 atoms): 86 to 181 s each on 16 vCPUs (AMD EPYC, Intel Xeon).", "r²SCAN elastic band in our DFT code, 3 runs (246 atoms): 986 to 1,458 s each on 16 vCPUs (AMD EPYC).", "HSE06 relaxation in our DFT code (245 atoms): 499 s on 16 vCPUs (AMD EPYC).", "HSE06 single point with a search for lower states in our DFT code, 4 runs (245 to 246 atoms): 36 to 41 s each on one H200.", "HSE06 relaxation of a reaction's end in our DFT code (246 atoms): 26 s on one H100.", "HSE06 relaxation of a reaction's end in our DFT code (246 atoms): 23 s on one H200.", "HSE06 elastic band in our DFT code (246 atoms): 92 s on one H200.", "HISS single point with a search for lower states in our DFT code, 3 runs (245 to 246 atoms): 53 to 61 s each on one H200.", "HISS single point with a search for lower states in our DFT code (246 atoms): 63 s on one H100.", "r²SCAN displacements of hydrogen in our DFT code, 3 runs (246 atoms): 223 to 245 s each on 16 vCPUs (AMD EPYC)."]}